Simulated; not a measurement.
{"formula": "La2MgO4", "space_group": "I4/mmm", "property": "effective masses", "method": {"name": "r²SCAN without spin–orbit coupling or phonons, as the bare bands' conductivity masses, averaged over each edge's carriers at 300 K", "program": "The DFT code and BoltzTraP2 26.3.1", "known_error": "In our tests against HSE06 with spin–orbit coupling, r²SCAN's mean masses were 8% off for the electrons of 12 semiconductors and 13% off for the holes of nine, which were mostly too light."}, "notes": ["A carrier's mass is the harmonic mean over directions.", "The distance to the next band is the least at one k-point, among the states within 0.1 eV of the edge.", "Coordinates of k are in the reciprocal axes of the conventional cell.", "The remaining notes are on the crystal's structure and ground state.", "The gap in r²SCAN is typically 20 to 30% too narrow, by our tests."], "caution": "The crystal's structure or ground state is in some doubt; see the notes after the results.", "values": {"electron_mass_mₑ": 0.58, "electron_masses_by_direction_mₑ": {"in the ab plane": 0.52, "along c": 0.77}, "electron_density_of_states_mass_mₑ": 0.58, "effective_density_of_conduction_states_at_300_K_per_cm3": 1.1e+19, "conduction_bottom_at": "zone-boundary point k = (0, 0, 1)", "distance_to_the_next_conduction_band_eV": 1.37, "hole_mass_mₑ": 2.0, "hole_masses_by_direction_mₑ": {"in the ab plane": 7.0, "along c": 0.81}, "hole_density_of_states_mass_mₑ": 6.6, "effective_density_of_valence_states_at_300_K_per_cm3": 4.2e+20, "valence_top_at": "near k = (0.11, 0.06, 0)", "distance_to_the_next_valence_band_eV": 0.1}, "structure": {"cell": {"a": 3.892, "c": 12.539}, "sites": [["La", "4e", 0, 0, 0.363], ["Mg", "2a", 0, 0, 0], ["O", "4c", 0, 0.5, 0], ["O", "4e", 0, 0, 0.1773]], "relaxed_in": "r²SCAN", "starting_structure": "a calculated one from the Alexandria database"}, "ground_state": {"method": "r²SCAN", "program": "dft", "energy_above_hull_meV_per_atom": 42, "magnetic_order": "none"}, "notes_on_the_results": {"notes": ["The remaining notes are on the crystal's structure and ground state.", "Another structure of this formula, one from the Materials Project in space group Cmce, lies 7 meV per atom below the crystal."]}, "run_times": {"this_property": ["r²SCAN single point with band energies, 6 runs (7 atoms, 100 k-points): from 4 s (bands at 1 k-point) to 14 s (bands at 320 k-points) on 4 vCPUs, summing to 56 s.", "BoltzTraP2, band interpolation and Boltzmann transport (7 atoms, 4 bands, 536 irreducible k-points): 7 s on 4 vCPUs (AMD EPYC).", "Together these used 4.2 vCPU-minutes."]}}